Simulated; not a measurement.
{"formula": "BaZrO3", "space_group": "R-3c", "property": "point defect", "of": {"defect": "interstitial H"}, "method": {"name": "HSE06 supercell at one k-point, with the atoms held where r²SCAN left them after a search in PBEsol, and corrected for its size", "program": "VASP 6.6.1, with our DFT code for the band gap and the permittivities, and pydefect 0.10.1 for the correction", "known_error": "Hydrogen's levels were 0.09 eV from measured ones on average in eight semiconductors, though in wide gaps it came out deep where a shallow state is also seen."}, "notes": ["Charges from +1 to −1 were calculated, in a supercell of 60 atoms whose images lie 10.3 Å apart. There, at one mean-value k-point, away from Γ, VASP relaxed ten defect structures with PBEsol, and then, with r²SCAN, the best at each charge that the defect held. A relaxation stops, often at its first step in the second functional, once it is predicted to gain under 4 meV more in the first or 8 meV in the second, and that gain is counted. One that runs out of steps may have up to 50 meV left. The size correction (after Kumagai and Oba) uses a static permittivity of 53 to 54 by axis.", "Only its likeliest places were calculated, so a lower one may have been missed. Only the nearest neighbours are listed, so longer bonds may be left out.", "The remaining notes are on the crystal's structure and ground state.", "The gap in r²SCAN is typically 20 to 30% too narrow, by our tests."], "caution": "Some of these results are doubtful; see the notes after them.", "structure": {"cell": {"a": 5.947, "c": 14.564}, "sites": [["Ba", "6a", 0, 0, 0.25], ["Zr", "6b", 0, 0, 0], ["O", "18e", 0.4921, 0, 0.25]], "relaxed_in": "r²SCAN", "starting_structure": "a calculated one from the Open Quantum Materials Database"}, "values": {"host_band_gap_eV": 4.7, "stable_charges": [1, -1], "transition_levels": [{"charges": "+1/-1", "above_valence_band_eV": 3.98, "below_conduction_band_eV": 0.72}]}, "ground_state": {"method": "r²SCAN", "program": "our DFT code", "energy_above_hull_meV_per_atom": 0, "magnetic_order": "none"}, "notes_on_the_results": {"notes": ["VASP then ran HSE06 on two of the defect's structures and on the perfect cell, with the atoms held. Those are the states that were stable in r²SCAN or might become so, and the hybrid hasn't tested any other charge. The valence-band top is the perfect cell's highest level, moved by r²SCAN's step from its k-point to the true top, and the gap of 4.7 eV is HSE06's by our DFT code.", "As the Fermi level rises through the gap, the defect's charge goes from +1 to −1. (+1/−1) lies 3.98 eV above the valence-band top and 0.72 eV below the conduction-band bottom. It takes more than one electron at once (negative U), and there the charge 0 lies 0.72 eV higher by a hydrogen-like estimate.", "Counting from the valence-band top, the study from r²SCAN's energies, in the same gap, has (+1/−1) at 3.90 eV.", "At a charge of +1, it has 1 O at 0.97 Å. At a charge of −1, it has 1 Zr at 1.94 Å, 2 O at 2.17 to 2.20 Å and 2 Ba at 2.40 to 2.42 Å.", "HSE06 often makes so wide a gap too narrow, by a few tenths of an eV or, in the widest, by over 2 eV, so levels may lie further from one edge or both than is given, and one just inside the true gap may be missed.", "The remaining notes are on the crystal's structure and ground state.", "The crystal's structure is within 0.1 Å of space group Pm-3m."]}, "run_times": {"this_property": ["Our DFT code, r²SCAN single point, 2 runs (10 atoms): 6 s (4×4×4 k-mesh) and 10 s (7×7×7 k-mesh) on 4 vCPUs (AMD EPYC).", "Our DFT code, HSE06 single point (10 atoms, 50 k-points): 11 s on 16 vCPUs (AMD EPYC).", "Our DFT code, r²SCAN single point with band energies (10 atoms, 5×5×5 k-mesh, bands at 4 k-points): 7 s on 4 vCPUs (AMD EPYC).", "Our DFT code, r²SCAN DFPT Γ-point phonons, permittivity and Born charges with their ground state (10 atoms, 4×4×4 k-mesh, further k-points of its own for the field's response): 14 s on 16 vCPUs (AMD EPYC).", "pydefect, finite-size charge corrections, 14 runs: 2 to 3 s each on 4 vCPUs (AMD EPYC), summing to 36 s.", "Its runs, timed or not, include those on the perfect crystal, and the semilocal search for the defect's structures."]}}